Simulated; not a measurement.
{"material": "Fm-3m CaF₂(110) on Im-3m Mo(110)", "what": "A dielectric film's permittivity, and the inverse capacitance of its ideal interface, calculated in r²SCAN+rVV10", "check_against_measurements": "The interface capacitance from this method failed its check against measurements, so it is only an ideal, abrupt interface's and shouldn't be taken for a real device's. On six measured capacitors it did worse than guessing, being about 60 m²/F too low for two of amorphous Al₂O₃, for which sapphire stood in, and from 7 too low to 9 too high for the others. The permittivities were far better than guessing, but also missed the bars that were set beforehand: the static one through a few crystals with soft modes, and the electronic one narrowly.", "cell": {"method": "Both lattices are from r²SCAN+rVV10 in VASP, and the electrode is strained to fit the film. This is the pair's smallest fit, whose faces needn't be those that would grow. The learned potential PET-MAD, with D3's dispersion, relaxed 32 placings and chose the endings and how the two lie. r²SCAN+rVV10 in our DFT code then relaxed the stack to 0.01 eV/Å, within any symmetry that it nearly had, and with the electrode's last 3 Å held where that potential left it. The DFT runs have no spin. It wasn't searched for unstable modes, and nothing tests whether the two would react.", "film": {"bulk_lattice_lengths_A": [5.427, 5.427, 5.427], "atoms": 66, "thickness_between_outer_atoms_A": 19.5, "plane_at_the_interface_before_relaxing": "2 Ca and 4 F"}, "electrode": {"bulk_lattice_lengths_A": [3.149, 3.149, 3.149], "atoms": 30, "thickness_between_outer_atoms_A": 9.0, "plane_at_the_interface_before_relaxing": "6 Mo", "strain_in_the_plane": "−0.5% and −0.5%"}, "shortest_distance_across": "2.17 Å, from the electrode's Mo to the film's F"}, "definitions": "The permittivity is along the film's normal. For a film of thickness t, 1/C per area is t/(ε ε₀) plus this one interface's inverse capacitance, and a capacitor's other interface adds its own. t counts from where the film would begin if all its atoms had the density of its middle, and each Å by which that plane is moved into the film adds 11.29/ε m²/F. A negative value only means that the film acts thinner than t. The added oxide thickness is the same quantity in Å of SiO₂. The electrode's imperfect screening is included. A small part of that, the Fermi level's rise within its bands, was worked out from its levels outside the program. Here t counts from 1.55 Å above the electrode's highest atom. Our DFT code's own output counts t from the input's dielectric_boundary, midway between the two sides, and lacks that small part, so it prints another value.", "with_relaxed_ions": {"method": "r²SCAN+rVV10, on 5×4 k-points with 0.15 eV of Gaussian smearing. A charged sheet over the film draws in 3×10¹² electrons per cm², and the values come from a straight line through the potential's change in the film. The ions relax in its field, at 0 K, with the film free along its normal and in shear but clamped in its plane. Constant forces cancel those that the first relaxation left.", "program": "Our DFT code (PAW, 500 eV)", "known_error": "The permittivity was a median of 4% from measurements at room temperature, on 39 crystals, but four of the five measured above 30 came out 18 to 110% too high. The inverse capacitance failed its check, and in trials on about 40 stacks a thicker film, a tighter relaxation or an electrode's finer k-mesh moved it by up to 0.8 m²/F, but for one that then fell into another structure.", "warnings": ["Some of these results are doubtful; see the notes after them."], "errors_from_the_lines_bend_and_any_leak_alone": {"permittivity": 0.08, "inverse_capacitance_m2_per_F": 0.2}, "static_permittivity": 6.96, "inverse_interface_capacitance_m2_per_F": -2.3, "added_oxide_thickness_A": -0.8, "notes_on_the_results": {"warnings": ["The gate stack's results may be inaccurate because the permittivity varies by 1.2% near the middle of the film. Use a thicker film of one material."]}}, "with_frozen_ions": {"method": "r²SCAN+rVV10, on 5×4 k-points with 0.15 eV of Gaussian smearing. A charged sheet over the film draws in 3×10¹² electrons per cm², and the values come from a straight line through the potential's change in the film. The ions are frozen.", "program": "Our DFT code (PAW, 500 eV)", "known_error": "The permittivity was 5% too high on average, against 36 measured crystals. This inverse capacitance wasn't compared with measurements. A k-mesh twice as fine moved it by up to 0.3 m²/F on ten electrodes. VASP repeated it within 0.5 on five of the six stacks that had a value in both codes.", "errors_from_the_lines_bend_and_any_leak_alone": {"permittivity": 0.001, "inverse_capacitance_m2_per_F": 0.04}, "electronic_permittivity": 2.21, "inverse_interface_capacitance_m2_per_F": 0.2, "added_oxide_thickness_A": 0.1}, "bulk_crystal": {"method": "The dielectric response of the film's bulk crystal in r²SCAN+rVV10, along the film's normal, at 0 K and in a fixed cell", "program": "our DFT code", "known_error": "Against measurements, the electronic value was 5% too high on average (41 crystals). The static one was a median of 5% off (43), but up to 60% too high where a mode is soft, and over three times too high in rutile.", "pressure_at_this_lattice_GPa": -0.5, "static_permittivity": 7.05, "electronic_permittivity": 2.2}, "structure": {"about": "As relaxed above. The first 66 atoms are the film's.", "cell_in_the_plane_A": [[0.0, 5.427], [-7.675, 0.0]], "symbols": "Ca F F Ca F F Ca F F Ca F F Ca F F Ca F F Ca F F Ca F F Ca F F Ca F F Ca F F Ca F F Ca F F Ca F F Ca F F Ca F F Ca F F Ca F F Ca F F Ca F F Ca F F Ca F F Mo Mo Mo Mo Mo Mo Mo Mo Mo Mo Mo Mo Mo Mo Mo Mo Mo Mo Mo Mo Mo Mo Mo Mo Mo Mo Mo Mo Mo Mo", "positions_A": "-3.92 5.30 36.42; -2.00 1.17 36.59; -2.00 4.01 36.59; -2.00 2.59 34.74; -3.92 3.94 34.64; -3.92 1.24 34.64; -3.92 5.30 32.72; -2.01 1.23 32.76; -2.00 3.95 32.76; -2.00 2.59 30.85; -3.92 3.94 30.83; -3.92 1.24 30.83; -3.92 -0.12 28.92; -2.00 1.23 28.93; -2.01 3.95 28.93; -2.00 2.59 27.02; -3.92 3.95 27.01; -3.93 1.24 27.02; -3.93 -0.12 25.11; -2.01 1.23 25.11; -2.00 3.95 25.09; -2.00 2.59 23.19; -3.95 3.94 23.21; -3.91 1.24 23.18; -3.92 -0.13 21.32; -1.96 1.23 21.23; -2.02 3.96 21.34; -2.04 2.54 19.31; -3.80 3.94 19.41; -3.96 1.24 19.46; -3.93 -0.06 17.61; -2.07 1.20 17.41; -2.14 3.93 17.23; -7.76 5.30 36.42; -5.84 1.17 36.59; -5.84 4.01 36.59; -5.84 2.59 34.74; -7.76 3.94 34.64; -7.76 1.24 34.64; -7.76 5.30 32.72; -5.84 1.23 32.76; -5.84 3.95 32.76; -5.84 2.59 30.85; -7.76 3.94 30.83; -7.76 1.24 30.83; -0.09 -0.12 28.92; -5.84 1.23 28.93; -5.84 3.95 28.93; -5.84 2.59 27.02; -0.09 3.95 27.02; -7.76 1.23 27.01; -7.76 -0.12 25.10; -5.84 1.23 25.09; -5.85 3.95 25.11; -5.85 2.59 23.18; -7.74 3.95 23.18; -0.10 1.23 23.19; -7.75 5.31 21.27; -5.87 1.26 21.28; -5.85 3.96 21.23; -5.80 2.68 19.31; -0.28 3.92 19.40; -7.68 1.28 19.25; -0.29 5.23 17.56; -4.95 1.99 17.12; -5.92 4.61 18.07; -2.24 1.16 6.00; -3.52 0.26 8.14; -2.24 1.17 10.38; -3.52 0.27 12.65; -2.23 1.21 14.81; -4.80 2.07 6.00; -6.08 1.16 8.14; -4.79 2.06 10.37; -6.08 1.16 12.58; -4.85 2.07 14.96; -7.36 2.97 6.00; -0.96 2.07 8.14; -7.36 2.97 10.37; -0.98 2.09 12.63; -7.35 2.97 14.70; -2.24 3.87 6.00; -3.52 2.97 8.14; -2.25 3.88 10.39; -3.51 2.96 12.63; -2.22 3.88 14.89; -4.80 4.78 6.00; -6.08 3.88 8.14; -4.79 4.78 10.37; -6.06 3.84 12.59; -4.83 4.74 14.65; -7.36 0.26 6.00; -0.96 4.78 8.14; -7.36 0.26 10.38; -0.98 4.79 12.61; -7.33 0.27 14.63"}, "run_times": ["structure search with the learned potential PET-MAD and D3 (96 atoms): 199 s on 16 vCPUs (AMD EPYC).", "r²SCAN+rVV10 relaxation of the stack in our DFT code (96 atoms): 462 s on 16 vCPUs (AMD EPYC).", "r²SCAN+rVV10 gating of the stack with frozen ions in our DFT code (96 atoms): 667 s on 16 vCPUs (AMD EPYC).", "r²SCAN+rVV10 gating of the stack with relaxed ions in our DFT code (96 atoms): 1,525 s on 32 vCPUs (AMD EPYC).", "r²SCAN+rVV10 dielectric response of the bulk crystal in our DFT code (3 atoms): 15 s on 16 vCPUs (AMD EPYC)."]}